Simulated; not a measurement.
{"step": "Si2H6* + Cl* → SiH3SiH2* + HCl*", "face": "NiSi(111)", "about": "Part of a network of reactions for the thermal atomic layer deposition of NiSi on itself. The slab was cut from the crystal at rev-vdW-DF2's lattice (a = 5.156, b = 3.364, c = 5.600 Å), and is 8.2 Å thick, with its lowest 57% of atoms held and Ni and Si outermost. In rev-vdW-DF2 it had the lowest surface energy, by only 1 to 3%, of 39 endings of 9 low-index faces that aren't polar, each in its smallest cell, at chemical potentials midway between those of the film's equilibria with its two neighbouring solids. In rev-vdW-DF2's tests of this slab with Cl, CO and an adatom, a finer k-mesh than the energies' moved an energy of adsorption by up to 0.01 eV (0.8%), a wider cell (where the site was the same) by 0.009 eV (0.7%), and more held layers by 0.03 eV (2.3%), where the percentages are of those energies' mean size.", "method": "Plane-wave PAW DFT in our DFT code. rev-vdW-DF2 made the structures and vibrations, from starts that learned potentials proposed, and r²SCAN+rVV10, optB88-vdW and RPBE are single points on those structures. optB88-vdW is close kin to rev-vdW-DF2, so their agreement shows little, and RPBE has no dispersion, so it binds large fragments too weakly. A star marks what is adsorbed. Each fragment is alone in its cell on a clean face, where a film that grows is crowded and rough. Energies are electronic, with no zero-point energy unless they say so. The slab is Ni42Si48, with its lowest 51 atoms held, in a cell of 1.16 nm² by 25 Å, with a dipole correction. Its k-mesh is 2×2 shifted for structures and 3×3 shifted for energies, which are extrapolated from a Gaussian smearing of 0.2 eV. Each energy had a search for lower electronic states. rev-vdW-DF2's also tested for a magnet, and the other methods have spin only where it found one. Wavenumbers are with the slab held still, so by the reduced mass the stretch of a bond to one of its atoms is too low, by up to about half where that atom is much the lighter. Reactants and products are each at their lowest found, and apart, from runs that aren't among those timed here. For a metal complex that any cycle doses, a whole silane, H2, O2, O3 and N2O, that is only among the forms in which it lands from the gas. Atoms count as bonded within 1.22 times the sum of their covalent radii plus 0.1 Å, and hollows of different stacking aren't told apart.", "search": "The learned potential PET-MAD began 18 scans and 40 guesses with the bonds half made, and refined the lowest, which it also tried at 24 other places. Another learned potential climbed from 32 copies of the lowest tops. DFT tried 3 of the lowest paths, and a lower one may exist. Moves between sites and conformers are taken to be faster than the step. One calculator jumped between all these structures, which is the likely cause of any warning on its trajectory's energy.", "known_errors": ["Against 15 barriers of small molecules on Ru, Rh, Ir and NiAl, derived from measurements (three are those of functionals that match molecular beams, one of them RPBE), the mean absolute error was 0.41 eV (46% of the mean size) in rev-vdW-DF2, 0.50 (55%) in r²SCAN+rVV10, 0.35 (39%) in optB88-vdW and 0.16 (18%) in RPBE. On average rev-vdW-DF2 put the 7 from the gas 0.56 eV (77%) too low, the 5 splittings on the surface 0.29 eV (31%) too low and the 3 recombinations 0.28 eV (22%) too high. In rev-vdW-DF2, 29 differences between them of over 0.2 eV (0.87 on average) were 58% off, and 86% had the right sign. So rev-vdW-DF2 missed our pass mark (0.2 eV and 25%, with differences under 50% off and 85% right in sign). RPBE met it. Trends between faces are barely tested. No measured case had a halogen, a precursor or a large ligand, or was on Mo or a silicide.", "A random 162 steps were searched again on PET-MAD alone, about three times as hard and from another seed. In rev-vdW-DF2 its top was over 0.1 eV lower (about 14% of a typical barrier) in 24, and that much higher in 11. Only 10 of the lower ones were converged saddles that lead to the products, and those were at most 0.5 eV lower.", "As a test of the program alone, VASP made r²SCAN+rVV10 single points on the same structures for 1099 steps of smaller fragments without spin. Its barriers differed from our DFT code's by a mean 0.004 eV (0.6% of their mean size), and by at most 0.03."], "outcome": "The top is a saddle that was converged on DFT's forces, with a negative curvature along its mode. DFT relaxations from its two sides gave the structures before and after it. Those could stop at 0.05 eV/Å, so either may be a shelf and no true minimum.", "top_above_the_reactants_eV": {"rev-vdW-DF2": 1.23, "r²SCAN+rVV10": 1.41, "optB88-vdW": 1.19, "RPBE": 1.19, "range": "0.22 eV, 18% of their mean size (0.22 eV without RPBE)"}, "reaction_energy_eV": {"rev-vdW-DF2": 0.63, "r²SCAN+rVV10": 0.82, "optB88-vdW": 0.48, "RPBE": 0.41, "range": "0.41 eV, 70% of their mean size (0.34 eV without RPBE)", "signs": "agree"}, "rates": {"about": "By transition-state theory, at kT/h over the highest in free energy of the top and the two sides, with no tunnelling, diffusion or count of equivalent paths. Where two fragments meet, a constant is per site, and is to be multiplied by both coverages. The adsorbate's atoms vibrate harmonically on a rigid slab, with imaginary modes and those under 50 cm⁻¹ raised to that, which understates the entropy of what is loosely bound.", "°C": [200, 300, 400], "forward": {"rev-vdW-DF2_zero_point_change_to_the_top_eV": -0.1, "rev-vdW-DF2_prefactor_over_the_top_at_300_°C_per_s": "1.7e+13", "log10_rate_constant_per_s": {"rev-vdW-DF2": [1.0, 3.2, 4.8], "r²SCAN+rVV10": [-0.9, 1.7, 3.5], "optB88-vdW": [1.5, 3.6, 5.1], "RPBE": [1.5, 3.6, 5.1], "range": [2.4, 1.9, 1.6], "range_without_RPBE": [2.4, 1.9, 1.6]}}, "backward": {"rev-vdW-DF2_zero_point_change_to_the_top_eV": -0.09, "rev-vdW-DF2_prefactor_over_the_top_at_300_°C_per_s": "1.8e+11", "log10_rate_constant_per_s": {"rev-vdW-DF2": [5.8, 6.7, 7.4], "r²SCAN+rVV10": [5.9, 6.8, 7.5], "optB88-vdW": [4.6, 5.7, 6.5], "RPBE": [3.9, 5.2, 6.1], "range": [2.0, 1.6, 1.4], "range_without_RPBE": [1.3, 1.1, 1.0]}}}, "in_rev-vdW-DF2": {"apart": {"Si2H6*": "Si to 2 Ni and 1 Si; H to 1 Ni (×2)", "Cl*": "Cl to 1 Si", "HCl*": "no bond to the slab", "SiH3SiH2*": "Si to 1 Si"}, "along_the_path": {"before": {"eV_against_the_top_on_the_structures_mesh": -0.85, "parting_Si5–H7_Å": 1.7, "forming_H7–Cl9_Å": 3.25, "bonded": "Si to 1 Ni and 1 Si; H to 1 Ni; H to 1 Si; Cl to 1 Si"}, "top": {"eV_against_the_top_on_the_structures_mesh": 0.0, "parting_Si5–H7_Å": 2.02, "forming_H7–Cl9_Å": 1.67, "bonded": "Si to 1 Ni and 1 Si; H to 1 Ni; Cl to 1 Si"}, "after": {"eV_against_the_top_on_the_structures_mesh": -0.56, "parting_Si5–H7_Å": 3.98, "forming_H7–Cl9_Å": 1.31, "bonded": "Si to 1 Ni and 1 Si; H to 1 Ni"}}, "at_the_top": {"bonds_to_the_slab_Å": {"Si5–Si(s)": [2.37], "Si5–Ni(s)": [2.42], "H6–Ni(s)": [1.61], "Cl9–Si(s)": [2.54]}, "own_bonds_Å": {"Si1–H2": 1.49, "Si1–H3": 1.49, "Si1–H4": 1.49, "Si1–Si5": 2.36, "Si5–H6": 1.66, "Si5–H8": 1.5, "H7–Cl9": 1.67}, "bader_charge_e": -0.31, "bader_charges_e": {"Si1": 2.09, "H2": -0.64, "H3": -0.64, "H4": -0.64, "Si5": 1.06, "H6": -0.47, "H7": 0.03, "H8": -0.61, "Cl9": -0.49}, "work_function_eV": {"clean": 4.92, "with_it": 4.71}, "d_band_centre_of_the_bonded_atoms_when_clean_eV": -2.02, "largest_move_of_a_slab_atom_Å": 0.25, "wavenumbers_cm-1": "845i 54 62 66 108 119 127 183 204 261 375 429 481 497 559 679 693 830 844 897 905 1225 1442 2132 2144 2158 2171", "structure_Å": "Si1 0.00 0.00 3.29; H2 -0.50 -1.37 2.98; H3 -1.06 1.01 2.99; H4 0.37 0.08 4.74; Si5 1.94 0.43 2.02; H6 2.54 -1.05 1.57; H7 1.54 2.36 1.62; H8 3.10 0.93 2.82; Cl9 1.33 3.89 2.25; Ni(s) 2.44 -0.77 -0.02; Si(s) 1.85 1.52 -0.08; Si(s) 1.89 4.77 -0.07"}}, "run_times": ["a search for a fragment's poses with the learned potential PET-MAD (98 atoms): 560 s on 16 vCPUs (AMD EPYC).", "a search for a step's saddles with the learned potential PET-MAD (99 atoms): 2,709 s on 16 vCPUs (AMD EPYC).", "rev-vdW-DF2 search for a saddle and its ends in our DFT code, with the learned potential PET-MAD choosing the steps, 2 runs (99 atoms): 696 to 835 s each on 16 vCPUs (AMD EPYC).", "rev-vdW-DF2 relaxation of a slab in our DFT code (90 atoms): 40 s on 16 vCPUs (AMD EPYC).", "rev-vdW-DF2 single point on a slab in our DFT code, with a search for lower electronic states, 3 runs (90 to 99 atoms): 27 to 408 s each on 16 vCPUs (AMD EPYC).", "r²SCAN+rVV10 single point on a slab in our DFT code, with a search for lower electronic states, 2 runs (90 to 99 atoms): 126 to 271 s each on 16 vCPUs (AMD EPYC).", "optB88-vdW single point on a slab in our DFT code, with a search for lower electronic states, 2 runs (90 to 99 atoms): 44 to 70 s each on 16 vCPUs (AMD EPYC).", "RPBE single point on a slab in our DFT code, with a search for lower electronic states, 2 runs (90 to 99 atoms): 29 to 30 s each on 16 vCPUs (AMD EPYC).", "searches for saddles and their ends with a learned potential, and not DFT (99 atoms): 10 s on one shared H100.", "rev-vdW-DF2 force constants of an adsorbate by finite differences in our DFT code, 2 runs (99 atoms): 400 to 546 s each on 16 vCPUs (AMD EPYC)."]}